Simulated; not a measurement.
{"series": "Loss of X from Si(OSiH3)X3 as a radical, in the gas", "what_changes": "the ligand X", "about": "These values are gathered from the members' own records, and the series may have further members that aren't given here. A pair of members is compared in the methods that have both. The methods disagree on it if two put it in opposite orders, each by more than any stated margin, and it's otherwise too close to tell if one is within that margin. Signs are counted likewise. A percentage is null where the mean size is within the margin. Agreement between methods doesn't show that they're right.", "quantities": [{"quantity": "the reaction's enthalpy at 298 K, in kJ/mol", "methods_and_checks": ["Single points, in Gaussian bases, on PBE0-D3(BJ) structures, with shared vibrational and spin–orbit terms. CCSD(T) is in a triple-zeta basis, with MP2's correction to quadruple zeta. A member may never have been made. The check that follows covers only the members that are marked as within it. On 36 measured main-group bond enthalpies (nearly all to H, halogens or alkyls, and none of them to Ga or In), ωB97M-V is off by a mean of 10 kJ/mol (3.1%), and passes the marks that were set beforehand."], "members": [{"member": "SiH3(OSiH3) (X = H)", "note": "It's within the check.", "ωB97M-V": 391.2, "PBE0-D3(BJ)": 368.2, "r²SCAN-D4": 369.6, "ωB97M(2)": 390.7, "CCSD(T)": 390.1}, {"member": "SiMe3(OSiH3) (X = Me)", "note": "It's within the check.", "ωB97M-V": 402.2, "PBE0-D3(BJ)": 379.6, "r²SCAN-D4": 363.5, "ωB97M(2)": 399.5, "CCSD(T)": 391.6}, {"member": "SiF3(OSiH3) (X = F)", "note": "It's within the check.", "ωB97M-V": 685.6, "PBE0-D3(BJ)": 657.2, "r²SCAN-D4": 666.8, "ωB97M(2)": 679.3, "CCSD(T)": 689.3}, {"member": "SiCl3(OSiH3) (X = Cl)", "note": "It's within the check.", "ωB97M-V": 476.7, "PBE0-D3(BJ)": 457.5, "r²SCAN-D4": 455.8, "ωB97M(2)": 471.5, "CCSD(T)": 466.1}, {"member": "Si(NMe2)3(OSiH3) (X = NMe2, dimethylamido)", "ωB97M-V": 429.0, "PBE0-D3(BJ)": 398.6, "r²SCAN-D4": 381.0, "ωB97M(2)": 426.4, "CCSD(T)": 423.6}, {"member": "Si(OMe)3(OSiH3) (X = OMe, methoxo)", "ωB97M-V": 520.4, "PBE0-D3(BJ)": 487.6, "r²SCAN-D4": 481.4, "ωB97M(2)": 520.0, "CCSD(T)": 525.7}], "agreement": {"margin": 4.0, "all methods": {"on_each_member's_sign": {"agree": 6, "disagree": 0}, "on_each_pair's_order": {"agree": 14, "disagree": 1}}, "PBE0-D3(BJ) against ωB97M-V": {"on_each_member's_sign": {"agree": 6, "disagree": 0}, "on_each_pair's_order": {"agree": 15, "disagree": 0}, "mean_difference": -26.1, "mean_absolute_difference_as_percent_of_the_mean_size": 5.4, "mean_absolute_difference_in_changes_between_members_as_percent_of_their_mean_size": 5.2}, "r²SCAN-D4 against ωB97M-V": {"on_each_member's_sign": {"agree": 6, "disagree": 0}, "on_each_pair's_order": {"agree": 14, "disagree": 1}, "mean_difference": -31.2, "mean_absolute_difference_as_percent_of_the_mean_size": 6.4, "mean_absolute_difference_in_changes_between_members_as_percent_of_their_mean_size": 11.6}, "ωB97M(2) against ωB97M-V": {"on_each_member's_sign": {"agree": 6, "disagree": 0}, "on_each_pair's_order": {"agree": 15, "disagree": 0}, "mean_difference": -2.95, "mean_absolute_difference_as_percent_of_the_mean_size": 0.6, "mean_absolute_difference_in_changes_between_members_as_percent_of_their_mean_size": 2.3}, "CCSD(T) against ωB97M-V": {"on_each_member's_sign": {"agree": 6, "disagree": 0}, "on_each_pair's_order": {"agree": 14, "disagree": 0, "too_close_to_tell": 1}, "mean_difference": -3.12, "mean_absolute_difference_as_percent_of_the_mean_size": 1.3, "mean_absolute_difference_in_changes_between_members_as_percent_of_their_mean_size": 6.8}}}, {"quantity": "the length of the bond that breaks, in Å", "methods_and_checks": ["Relaxed in PBE0-D3(BJ), in the DFT code. On 33 measured gas-phase bond lengths, PBE0-D3(BJ) is off by a mean of 0.009 Å (0.5%), and passes the marks that were set beforehand."], "members": [{"member": "SiH3(OSiH3) (X = H)", "PBE0-D3(BJ)": 1.486}, {"member": "SiMe3(OSiH3) (X = Me)", "PBE0-D3(BJ)": 1.866}, {"member": "SiF3(OSiH3) (X = F)", "PBE0-D3(BJ)": 1.57}, {"member": "SiCl3(OSiH3) (X = Cl)", "PBE0-D3(BJ)": 2.029}, {"member": "Si(NMe2)3(OSiH3) (X = NMe2, dimethylamido)", "PBE0-D3(BJ)": 1.712}, {"member": "Si(OMe)3(OSiH3) (X = OMe, methoxo)", "PBE0-D3(BJ)": 1.626}]}]}